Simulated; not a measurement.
{"formula": "YAcW2N6", "space_group": "C2/c", "property": "relaxed structure and formation energy", "method": {"name": "r²SCAN", "program": "our DFT code", "known_error": "On compounds other than oxides and halides in our tests, it missed measured formation enthalpies by 0.06 eV per atom and volumes by 1.6% on average."}, "notes": ["A learned potential took the relaxation's first steps, and DFT finished it. No distortion of lower symmetry was looked for, except any that an order of spins or orbitals brings, so the crystal may be unstable against one.", "The values with spin–orbit coupling rest on a further run, with no atom moved. All the others leave it out. In our tests on six compounds, our DFT code and VASP differed by 0.01 eV per atom on average in the coupling's effect on the formation energy.", "The hull is built from a list of measured and predicted phases of these elements, in the same method. Most of those were relaxed by a learned potential and then loosely by DFT, which in a few left the potential's cell as it was.", "In our tests the cohesive energies of 22 transition metals missed by 0.4 eV per atom on average, and a compound carries its elements' errors in proportion.", "A label such as N1 counts that element's sites, in the structure's order.", "Our list of phases has no other structure of this formula, so none was compared.", "Actinium has no stable isotope, so this crystal is radioactive.", "The gap in r²SCAN is typically 20 to 30% too narrow, by our tests."], "structure": {"cell": {"a": 10.734, "b": 10.036, "c": 6.149, "beta": 106.6}, "sites": [["Y", "4e", 0, 0.0883, 0.25], ["Ac", "4e", 0, 0.6897, 0.25], ["W", "8f", 0.2128, 0.4098, 0.2759], ["N", "8f", 0.1088, 0.0986, 0.638], ["N", "8f", 0.1415, 0.2516, 0.1792], ["N", "8f", 0.1477, 0.4807, 0.5141]], "relaxed_in": "r²SCAN", "before_relaxation": {"source": "a calculated one from the Alexandria database", "space_group": "C2/c", "cell": {"a": 10.833, "b": 10.073, "c": 6.195, "beta": 106.81}, "sites": [["Y", "4e", 0, 0.0879, 0.25], ["Ac", "4e", 0, 0.6897, 0.25], ["W", "8f", 0.2125, 0.4097, 0.2747], ["N", "8f", 0.1085, 0.1002, 0.6384], ["N", "8f", 0.1396, 0.2511, 0.1762], ["N", "8f", 0.1472, 0.4807, 0.5121]]}}, "values": {"formation_energy_eV_per_atom": -1.242, "energy_above_hull_meV_per_atom": 0, "cohesive_energy_eV_per_atom": 6.47, "band_gap_eV": 2.64, "gap_is_direct": false, "least_direct_gap_eV": 2.82, "density_g_per_cm3": 8.03, "volume_Å3_per_atom": 15.87, "magnetic_order": "none", "formation_energy_with_spin_orbit_eV_per_atom": -1.229, "band_gap_with_spin_orbit_eV": 2.62, "least_direct_gap_with_spin_orbit_eV": 2.79, "dimensions_of_bonding": 3, "is_polar": false, "nearest_neighbours_Å": {"W–N": 1.79, "Y–N": 2.34, "Ac–N": 2.61}, "neighbours": {"Y": "6 N (2 at 2.34, 2 at 2.36 and 2 at 2.41 Å), 2 Y at 3.55 Å, 4 W (2 at 3.59 and 2 at 3.61 Å) and 2 Ac at 3.80 Å [YN₆ octahedron, angles 78 to 101°]", "Ac": "8 N at 2.61 to 2.98 Å, 6 W (2 at 3.53, 2 at 3.59 and 2 at 3.83 Å) and 2 Y at 3.80 Å", "W": "4 N at 1.79 to 1.93 Å, 3 Ac (1 at 3.53, 1 at 3.59 and 1 at 3.83 Å), 2 W at 3.57 Å and 2 Y at 3.59 and 3.61 Å [WN₄ tetrahedron, angles 102 to 112°]", "N1": "1 W at 1.84 Å, 2 Y at 2.34 and 2.41 Å and 1 Ac at 2.61 Å", "N2": "1 W at 1.79 Å, 1 Y at 2.36 Å and 1 Ac at 2.71 Å", "N3": "2 W at 1.91 and 1.93 Å (137° apart) and 2 Ac at 2.84 and 2.98 Å"}, "lowest_mixture_of_other_formulas": [{"formula": "AcWN3", "space_group": "R3c", "share_of_atoms": 0.5, "formation_energy_eV_per_atom": -1.201, "structure_is_by_analogy": true}, {"formula": "YWN3", "space_group": "Pnma", "share_of_atoms": 0.5, "formation_energy_eV_per_atom": -1.223, "structure_is_from": "our own calculations"}], "energy_above_that_mixture_meV_per_atom": -31}, "notes_on_the_results": {"notes": ["Through its 6 N, Y shares edges with 2 Y and 3 Ac, and corners with 6 W. Through its 8 N, Ac shares edges with 3 Y, 2 Ac and 4 W, and corners with 4 W. Through its 4 N, W shares edges with 2 Ac, and corners with 3 Y, 2 Ac and 2 W (W–N–W 137°).", "The formation energy is relative to hcp Y (ferromagnetic in r²SCAN, unlike the real metal; the moments lower that metal by about 40 meV per Y atom), fcc Ac, bcc W and N₂ molecules.", "The relaxed crystal is itself among the listed phases, one from Alexandria.", "No moments survive from a start with parallel spins.", "The band gap is indirect, from Γ to a point near k = (0.15, 0, −0.37). The least direct gap lies at a point near k = (0.06, 0, 0.08). Here k is in the reciprocal axes of the conventional cell."]}, "run_times": {"relaxation_and_ground_state": ["The learned potential PET-MAD, first guess at the structure, which DFT may not use (20 atoms): 6 s on 4 vCPUs (AMD EPYC).", "Our DFT code, r²SCAN single point, 2 runs (20 atoms): 15 s (24 k-points) and 53 s (36 k-points, spin-polarised) on 4 vCPUs (Intel Xeon).", "Our DFT code, r²SCAN single point (20 atoms, 120 k-points): 15 s on 16 vCPUs (Intel Xeon).", "Our DFT code, r²SCAN relaxation (20 atoms, 36 k-points, 7 steps): 51 s on 16 vCPUs (Intel Xeon).", "Our DFT code, r²SCAN single point with band energies, 3 runs (20 atoms, 36 k-points): from 11 s (bands at 30 k-points) to 25 s (bands at 76 k-points) on 16 vCPUs (Intel Xeon), summing to 56 s.", "Our DFT code, r²SCAN+SOC single point with band energies (20 atoms, 24 k-points, bands at 13 k-points): 83 s on 16 vCPUs (Intel Xeon).", "Together these used 60 vCPU-minutes."]}}